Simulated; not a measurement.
{"formula": "Tl5I4Cl", "space_group": "I4", "property": "orbital make-up of the electronic states", "method": {"name": "r²SCAN+rVV10, with Löwdin's projections of the states", "program": "our DFT code", "known_error": "In our tests on 61 crystals, our DFT code and VASP agreed within 0.05 eV on a centre and 1 point on a share nine times in ten, but another choice of orbitals often changes a share by 10 to 60% of itself, and typically moves a centre by 0.1 eV, or by 0.3 for an early metal's d and 0.7 for a metal's p."}, "notes": ["Our DFT code projects the states on free atoms' orbitals, made orthogonal by Löwdin's method, and our own script averages over energy, so counts and shares are approximate.", "A shell's centre is the mean energy of the middle 80% of its filled states, over all its element's atoms, and its marks are the means around their 10% and 90% points. Its count includes its share of the bonds, so a formally empty shell has one too.", "Energies are from the valence-band top, and states are counted down to −17 eV. A shell may have gaps between its marks, so its centre is a mean and needn't be a level. Weight in a distant band can pull a mark far out, and the centre too.", "The shares of the highest filled and the lowest empty state are means over any states that are degenerate with them. Those within 0.3 eV can differ, since a flatter band nearby can outweigh that state.", "The rest of the states lies in shells that aren't named, such as most elements' outer s, or in no orbital, as between the atoms.", "These states are calculated without spin–orbit coupling, which would split I 5p and Tl 6p.", "The remaining notes are on the crystal's structure and ground state.", "Without spin–orbit coupling, the gap in r²SCAN+rVV10 of a halide of Tl or Pb is typically about 10% too narrow.", "With spin–orbit coupling a gap in r²SCAN+rVV10 is usually too narrow, so it needn't be nearer the real one than the gap without."], "values": {"filled_shells": {"Tl 6s": {"electrons_per_atom": 2.0, "centre_eV": -4.11, "lower_mark_eV": -5.2, "upper_mark_eV": -0.6}, "Tl 6p": {"electrons_per_atom": 0.9, "centre_eV": null, "lower_mark_eV": null, "upper_mark_eV": -1.1}, "I 5p": {"electrons_per_atom": 5.2, "centre_eV": -1.61, "lower_mark_eV": -3.6, "upper_mark_eV": -0.6}, "Cl 3p": {"electrons_per_atom": 5.4, "centre_eV": -2.46, "lower_mark_eV": -4.2, "upper_mark_eV": -1.4}}, "shares_within_0.3_eV_of_the_valence_band_top_percent": {"I 5p": 59, "Tl 6s": 29, "Cl 3p": 6, "Tl 6p": 4, "the rest": 1}, "shares_within_0.3_eV_of_the_conduction_band_bottom_percent": {"Tl 6p": 81, "I 5p": 2, "Tl 6s": 2, "Cl 3p": 1, "the rest": 14}, "shares_of_the_highest_filled_state_percent": {"I 5p": 57, "Tl 6s": 33, "Cl 3p": 8, "Tl 6p": 1, "the rest": 1}, "shares_of_the_lowest_empty_state_percent": {"Tl 6p": 83, "Tl 6s": 1, "the rest": 16}}, "structure": {"cell": {"a": 10.758, "c": 6.87}, "sites": [["Tl", "2a", 0, 0, 0], ["Tl", "8c", 0.0979, 0.2761, 0.5176], ["I", "8c", 0.0868, 0.3077, 1.0219], ["Cl", "2a", 0, 0, 0.4526]], "relaxed_in": "r²SCAN+rVV10", "starting_structure": "a calculated one from the Alexandria database"}, "ground_state": {"method": "r²SCAN+rVV10", "program": "our DFT code", "energy_above_hull_meV_per_atom": 34, "magnetic_order": "none"}, "notes_on_the_results": {"notes": ["Part of Tl 6p lies far down, among the s bands, which pull its lower mark down to −12.2 eV, and can pull its centre too, which comes out at −3.61 eV, so neither is given as a value."]}, "run_times": {"this_property": ["Our DFT code, r²SCAN+rVV10 single point with density of states (10 atoms, 5×5×5 k-mesh, 10×10×10 k-mesh for the density of states): 63 s on 16 vCPUs (Intel Xeon)."]}}